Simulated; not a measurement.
{"formula": "PtI3", "space_group": "C2/c", "property": "point defect", "of": {"defect": "F on I's site", "site": ["I", "8f", 0.1314, 0.4348, 0.1382]}, "method": {"name": "HSE06 supercell at one k-point, with the atoms held where r²SCAN+rVV10 left them after a search in PBEsol, and corrected for its size", "program": "VASP 6.6.1, with our DFT code for the band gap and the permittivities, and pydefect 0.10.1 for the correction"}, "notes": ["An electron that might trap itself beside it wasn't sought. Only the nearest neighbours are listed, so longer bonds may be left out."], "caution": "Some of these results are doubtful; see the notes after them.", "structure": {"cell": {"a": 6.737, "b": 12.034, "c": 13.333, "beta": 100.94}, "sites": [["Pt", "4c", 0.25, 0.25, 0], ["Pt", "4e", 0, 0.595, 0.25], ["I", "8f", 0.1075, 0.246, 0.6208], ["I", "8f", 0.1314, 0.4348, 0.1382], ["I", "8f", 0.1443, 0.0992, 0.1229]], "relaxed_in": "r²SCAN+rVV10", "starting_structure": "a calculated one from the Materials Project"}, "values": {"host_band_gap_eV": 1.0, "stable_charges": [0], "transition_levels": []}, "ground_state": {"method": "r²SCAN+rVV10", "program": "our DFT code", "energy_above_hull_meV_per_atom": 0, "magnetic_order": "none"}, "notes_on_the_results": {"notes": ["Charges from +2 to −2 were calculated, in a supercell of 48 atoms whose images lie 11.8 Å apart. There, at one mean-value k-point, away from Γ, VASP relaxed 18 defect structures with PBEsol, and then, with r²SCAN+rVV10, the best at each charge that the defect held. A relaxation stops, often at its first step in the second functional, once it is predicted to gain under 4 meV more in the first or 8 meV in the second, and that gain is counted. One that runs out of steps may have up to 50 meV left. The size correction (after Kumagai and Oba) uses a static permittivity of 10 to 24 by axis, from our DFT code's perturbation theory with r²SCAN. That functional gives this crystal a direct gap of only 0.47 eV, so the permittivity is a rough one, from a coarse k-mesh that avoids the points of high symmetry. Of three sites it is on the one that is lowest at a charge of 0, by 0.35 and 0.54 eV in PBEsol. Its other charges were started only there, and on another site its levels may differ.", "VASP then ran HSE06 on one of the defect's structures and on the perfect cell, with the atoms held. Those are the states that were stable in r²SCAN or might become so, and the hybrid hasn't tested any other charge. The valence-band top is the perfect cell's highest level, moved by r²SCAN's step from its k-point to the true top, and the gap of 1.0 eV is HSE06's by our DFT code. These values leave out spin–orbit coupling, which narrows the ground state's gap by 0.05 eV.", "The defect is neutral at every Fermi level, with no level found in the gap. No positive state was found to be stable in the gap. No negative state was found to be stable in the gap.", "Counting from the valence-band top, the study from r²SCAN+rVV10's energies, in the same gap, has no level in the gap.", "At a charge of 0, it has 1 Pt at 1.99 Å, where I had 2 Pt at 2.69 to 3.09 Å (of which 1 Pt is now 3.86 Å away), and lies 0.7 Å off the site.", "The remaining notes are on the crystal's structure and ground state.", "The ground state's band edges weren't searched for again with spin–orbit coupling, so its gap with that may be too wide.", "In r²SCAN+rVV10, a gap as narrow as this crystal's is often half the real one, or less."], "on_the_method": {"known_error": "This sort of defect wasn't checked systematically, but donors' levels deeper than 0.1 eV were 0.3 eV from measured ones on average, and anion vacancies' 0.5 eV."}}, "run_times": {"this_property": ["Our DFT code, r²SCAN single point (16 atoms, 24 k-points): 19 s on 4 vCPUs (AMD EPYC).", "Our DFT code, r²SCAN single point (16 atoms, 80 k-points): 18 s on 16 vCPUs (AMD EPYC).", "Our DFT code, r²SCAN single point with band energies, 2 runs (16 atoms, 50 k-points): 17 s (bands at 30 k-points) and 24 s (bands at 75 k-points) on 16 vCPUs (AMD EPYC).", "Our DFT code, r²SCAN single point with band energies (16 atoms, 45 k-points, bands at 4 k-points): 29 s on 4 vCPUs (Intel Xeon).", "Our DFT code, HSE06 single point with band energies (16 atoms, 30 k-points, bands at 10 k-points): 8.9 min on 32 vCPUs (Intel Xeon).", "Our DFT code, r²SCAN DFPT permittivity and Born charges with their ground state (16 atoms, 24 k-points): 7.6 min on 16 vCPUs (AMD EPYC).", "Our DFT code, r²SCAN DFPT Γ-point phonons with their ground state (16 atoms, 24 k-points): 2.6 min on 16 vCPUs (Intel Xeon).", "pydefect, finite-size charge corrections, 15 runs: 2 to 3 s each on 4 vCPUs (AMD EPYC), summing to 34 s.", "Its runs, timed or not, include those on the perfect crystal, and the semilocal search for the defect's structures."]}}